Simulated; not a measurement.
{"material": "amorphous Hf₇₈La₂₂ oxynitride with 44% N", "nominal_atomic_percent": {"Hf": 30.6, "La": 8.63, "N": 26.74, "O": 34.03}, "how_its_cells_were_made": "The learned potential PET-MAD-S 1.6 cooled 6 melts of about 100 atoms (starting temperature 4100 to 4500 K) at 91 to 99 K/ps, with its pressure corrected to DFT's, to 45% of their starting temperature, and then to 300 K in a few ps. VASP, in r²SCAN+rVV10 without spin, then relaxed each glass's atoms and volume at 0 K. Springs kept the hot anions from pairing. So fast a quench leaves more disorder than a real glass has, and the composition may really crystallise or unmix.", "cell": "Number 3 of 6. One cell's values scatter about the glass's.", "atoms_in_the_cell": {"Hf": 31, "La": 9, "N": 27, "O": 35}, "structure": {"method": "A learned potential's quench, last relaxed in r²SCAN+rVV10 by our DFT code.", "cubic_cell_side_angstrom": 11.213, "positions_angstrom": {"Hf": [[10.28, 8.53, 2.27], [0.65, 3.75, 11.19], [2.22, 0.62, 6.68], [10.49, 7.71, 9.92], [4.39, 10.04, 8.8], [4.81, 9.51, 0.62], [6.86, 8.36, 3.6], [2.75, 0.98, 10.8], [0.85, 5.09, 8.04], [3.83, 7.58, 5.92], [3.73, 2.71, 8.36], [10.74, 2.06, 8.78], [10.19, 10.26, 8.07], [3.38, 4.08, 1.42], [1.38, 8.55, 7.73], [10.64, 7.1, 5.3], [4.67, 6.69, 2.38], [7.42, 0.23, 2.62], [1.58, 6.72, 1.95], [10.25, 4.55, 3.03], [5.48, 5.11, 7.16], [6.09, 2.93, 3.76], [1.39, 9.51, 0.33], [5.49, 10.69, 5.25], [7.55, 5.47, 4.8], [1.35, 9.73, 4.66], [5.87, 1.32, 0.03], [5.74, 4.21, 10.39], [8.95, 10.48, 11.04], [8.23, 3.02, 0.87], [9.03, 10.04, 4.85]], "La": [[7.12, 7.21, 10.93], [7.19, 1.14, 8.07], [3.49, 6.76, 9.95], [2.27, 4.25, 4.93], [8.47, 4.51, 8.83], [3.31, 0.76, 3.07], [11.1, 1.19, 2.14], [9.89, 2.19, 5.47], [7.67, 7.91, 7.3]], "N": [[6.37, 1.21, 4.64], [3.4, 8.46, 7.8], [9.61, 0.52, 9.47], [8.42, 9.46, 2.81], [0.95, 6.86, 8.89], [7.31, 2.52, 10.32], [10.68, 9.03, 4.3], [6.66, 2.17, 1.9], [8.61, 7.2, 4.91], [0.32, 9.44, 9.52], [4.19, 2.66, 10.67], [10.83, 4.07, 9.36], [10.98, 6.5, 3.03], [3.0, 5.57, 2.96], [5.7, 5.81, 9.14], [5.35, 8.67, 10.11], [0.17, 5.29, 6.11], [3.07, 0.71, 8.55], [7.12, 9.43, 5.33], [3.35, 10.67, 5.2], [5.62, 3.22, 8.06], [1.88, 5.26, 0.46], [8.44, 3.92, 3.79], [10.27, 3.62, 1.23], [4.86, 5.35, 0.71], [0.8, 10.29, 6.7], [3.07, 10.05, 10.54]], "O": [[3.05, 2.51, 6.37], [1.75, 0.09, 1.21], [0.97, 1.87, 10.25], [4.57, 8.0, 4.06], [5.97, 8.12, 1.6], [7.56, 5.37, 6.88], [9.15, 0.62, 3.83], [0.21, 3.23, 3.87], [8.69, 9.32, 9.18], [2.63, 4.37, 8.65], [1.95, 2.58, 1.28], [9.09, 2.63, 7.59], [7.58, 4.85, 0.09], [9.11, 11.2, 6.57], [5.7, 0.24, 9.63], [1.09, 0.47, 4.05], [5.71, 7.1, 6.39], [8.93, 1.0, 1.11], [6.49, 6.28, 3.29], [6.93, 10.71, 0.62], [5.64, 10.63, 7.24], [0.48, 1.81, 7.07], [10.65, 10.23, 1.02], [5.73, 10.3, 3.09], [9.13, 8.33, 0.34], [5.81, 4.37, 5.17], [1.31, 8.86, 2.49], [0.37, 7.65, 0.46], [1.69, 7.86, 5.64], [8.88, 6.69, 9.24], [3.35, 7.89, 1.11], [3.55, 5.66, 6.38], [4.33, 0.35, 1.01], [4.1, 2.97, 3.17], [10.21, 8.26, 7.08]]}}, "density": {"method": "The volume that VASP's r²SCAN+rVV10 gave after the learned potential's quench.", "known_error": "It was 4% from the measured density (root mean square) in 45 oxide glasses and dense films.", "g_per_cm3": 9.09}, "thermal_conductivity": {"method": "Calculated by the harmonic theory of Allen and Feldman, in r²SCAN+rVV10 without spin, by our plane-wave PAW DFT code. That relaxed the cell's atoms again at its volume, to 0.003 eV/Å, and found its force constants by perturbation theory, at 500 eV and Γ. They were interpolated to 4×4×4 wavevectors, with the long-ranged forces of the Born charges. A mode's diffusivity sums its couplings to the others by the heat flux, and we gave that sum's delta function a Gaussian's standard deviation of 1 meV, which is four spacings of the lower half of the modes. The modes have Bose–Einstein statistics, and the structure is frozen at every temperature. Anharmonicity, the long free paths of sound waves, any electrons' heat and a film's interfaces are left out.", "known_error": "It usually reads low, and it failed its check on films. For about 55 bulk oxide glasses at room temperature, it gave a median 0.8 of the measured value, and 0.65 to 1.1 for eight in ten. About a quarter of those were measured as diffusivities, which we multiplied by our own heat capacities. For 19 oxide and nitride films the median was 0.8 too, but that range was 0.5 to 1.6, and it predicted the changes between one laboratory's films no better than assuming none. In–Zn and In–Ga–Zn oxides read 0.45 to 0.75, and no oxide of Hf or Zr could be checked. Other temperatures are nearly unchecked, and the cold values can be much lower still, as Si₃N₄'s was at 100 K.", "at_300_k_w_per_m_k": 0.8, "along_x_y_and_z_at_300_k_w_per_m_k": [0.819, 0.792, 0.79], "by_temperature_w_per_m_k": {"100 K": 0.431, "150 K": 0.57, "200 K": 0.673, "250 K": 0.748, "300 K": 0.8, "400 K": 0.866, "500 K": 0.902, "600 K": 0.923}}, "dielectric_response": {"method": "Perturbation theory in r²SCAN+rVV10 by our DFT code, on a shifted 2×2×2 mesh, with the ions' part from the harmonic modes at Γ. One soft mode can dominate that part in a cell.", "known_error": "These weren't themselves checked against measurements. In 356 oxide cells both constants were a median 2% above those of a method in VASP, whose static constant erred by about 25% against measured oxides. That one was 1.6 to 1.8 times too high for five of nine films with much La or Zr, and only 0.4 to 0.6 of the four highest measured constants, those of Nb₂O₅, SrTa₂O₆, LaLuO₃ and a bismuth borate.", "electronic_dielectric_constant": 5.7, "static_dielectric_constant": 26.5, "mean_born_charges_e": {"Hf": 4.69, "La": 4.33, "N": -3.26, "O": -2.76}}, "run_times": ["r²SCAN+rVV10 relaxation, perturbation theory with a field and Allen–Feldman sums in our DFT code (102 atoms): 956 s on 16 vCPUs (AMD EPYC)."]}